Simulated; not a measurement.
{"formula": "ThMgHg", "space_group": "P-62m", "property": "optical response and colour of a metal", "method": {"name": "r²SCAN", "program": "dft", "known_error": "In our tests on 21 metals, its reflectance near 633 nm missed the measured one by 4 percentage points in the median, but by 19 to 28 in copper, TiN and AuAl₂, and in an earlier test by 38 in VN."}, "notes": ["The spectrum is that of independent particles, without local fields or spin–orbit coupling. The free electrons' damping isn't calculated, but taken as 0.1 eV. The transitions between bands are smeared by 0.1 eV, and their lifetimes, which would smooth peaks and dips, are left out.", "A reflectance is a flat surface's at normal incidence, and the colour is that of its mirror reflection in daylight. They and ε are means over polarisations. The film is free-standing and has that mean ε, and the sunlight is AM1.5G. The sphere is far smaller than the wavelength, and a value for a range is a mean over photon energy."], "caution": "Some of these results are doubtful; see the notes after them.", "structure": {"cell": {"a": 7.552, "c": 4.691}, "sites": [["Th", "3f", 0.4242, 0, 0], ["Mg", "3g", 0.7599, 0, 0.5], ["Hg", "1a", 0, 0, 0], ["Hg", "2d", "1/3", "2/3", 0.5]], "relaxed_in": "r²SCAN", "starting_structure": "a calculated one from the Open Quantum Materials Database"}, "values": {"unscreened_plasma_energy_of_free_electrons_eV": null, "polarisation_of_plasmon_and_onset": "none, as they are those of the mean ε", "lowest_plasmon_eV": null, "interband_onset_eV": null, "reflectance_percent": {"450 nm": 60, "550 nm": 65, "633 nm": 70, "650 nm": 70}, "permittivity_at_633_nm": {"ε1": -16, "ε2": 27}, "interband_ε2": {"0.5 eV": 56, "0.75 eV": 59, "1 eV": 52, "1.25 eV": 48, "1.5 eV": 38, "2 eV": 24, "3 eV": 9.0, "5 eV": 5.8}, "plasmonic_quality_−ε1/ε2_at_633_nm": 0.58, "colour_CIELAB": {"L*": 85, "a*": 1, "b*": 5, "C*": 6}, "sunlight_absorbed_by_an_opaque_piece_percent": 36, "daylight_through_a_10_nm_film_percent": 22, "width_of_hyperbolic_range_eV": 0.0, "absorption_of_a_small_sphere_in_water_um2_per_um3": {"400 to 700 nm": 19, "700 to 1350 nm": 3.3}, "mean_interband_ε2_from_800_to_2500_nm": 51}, "ground_state": {"method": "r²SCAN", "program": "dft", "energy_above_hull_meV_per_atom": 0, "magnetic_order": "none"}, "notes_on_the_results": {"notes": ["In this method it is a semimetal, whose few free carriers depend on how the Fermi level is smeared. Their plasma energy comes out about 1.4 eV (1.2 across c and 1.6 along c), which is too rough to count as a value, and the plasmon gets none either.", "Up to 8 eV, the mean ε₂ of the transitions between bands has local peaks of 63 at 0.6 eV and 7.8 at 5.4 eV. It is already over 1 at 0.3 eV, the lowest energy that is looked at, so no onset is given.", "At 633 nm, depending on the polarisation, it reflects 72% across c and 68% along c, a contrast of 4 points.", "Between 0.5 and 5 eV, a small sphere of it in water absorbs with its most prominent peak at 4.40 eV, where its cross-section for each volume is 75 μm² per μm³ and ε is −1.5 + 4.2i for the polarisation that absorbs most. The sphere's plasmon needs ε₁ near −3.5 and a small ε₂.", "From 3.90 eV to 4.35 eV, ε₁ is negative for one polarisation and positive for another, and that is the widest of several such stretches. But to count as hyperbolic it has to be larger in size than ε₂ in both, and no such range is 0.05 eV wide. Within that stretch it comes nearest at 4.20 eV, where ε is −2.4 + 5.2i across c and 2.1 + 8.1i along c."]}, "run_times": {"this_property": ["r²SCAN single point with independent-particle optics (9 atoms, 324 k-points, 165 bands, k·p interpolation between the k-points): 4.5 min on 4 vCPUs (Intel Xeon)."]}}